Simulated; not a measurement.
{"formula": "Cs2LiUCl6", "space_group": "Fm-3m", "property": "refractive index and optical absorption", "method": {"name": "r²SCAN+U by independent particles, moved to HSE06's gap, without excitons, local fields, phonons or spin–orbit coupling", "program": "dft", "known_error": "We have no test on magnets, and in our tests on 54 other crystals with direct gaps over 1.2 eV, it missed the refractive index measured below the gap by 3% on average."}, "notes": ["In a magnet one shift for all transitions is crude, and those within an ion's own shell, which colour many such crystals, are missing. With uranium, spin–orbit coupling could lower the edge by anything from almost nothing to about 1.2 eV, and no value from this spectrum is corrected for that. If p, d or f levels of uranium form a band edge, spin–orbit coupling mixes them, which can brighten a weak or forbidden transition, though not one that parity forbids. r²SCAN+U misplaces the f levels of uranium, so the transitions from or to them are unreliable.", "Spin–orbit coupling, which is left out, splits a partly filled f shell, and may change the gap and this spectrum markedly.", "The onsets share the error of HSE06's gap. We have no test on such magnets, and in our tests on four magnetic dioxides of actinides HSE06 missed the measured gap by 0.3 eV on average.", "The remaining notes are on the crystal's structure and ground state.", "The ground state's moments on uranium are the spins alone, without the orbital moments that spin–orbit coupling brings. The real moments on uranium, and their order, may be quite different, or they may vanish.", "In our tests on UO₂, CeO₂ and CeF₃, the gap in r²SCAN+U was about 1 to 3 eV too narrow (against the measured gaps in Chen and Kaltsoyannis, J. Phys. Chem. C 126, 11426, 2022; Lukens et al., Chemical Science, 2023; and Itoh et al., Journal of Luminescence, 2009).", "With spin–orbit coupling a gap in r²SCAN+U is usually too narrow, so it needn't be nearer the real one than the gap without.", "r²SCAN+U can choose the wrong magnetic order, or give one to a crystal that really has none."], "caution": "The crystal's structure or ground state is in some doubt; see the notes after the results.", "structure": {"cell": {"a": 10.696}, "sites": [["Cs", "8c", 0.25, 0.25, 0.25], ["Li", "4a", 0, 0, 0], ["U", "4b", 0.5, 0.5, 0.5], ["Cl", "24e", 0.2426, 0, 0]], "relaxed_in": "r²SCAN+U (U = 1 eV on uranium)", "starting_structure": "a calculated one from the Alexandria database"}, "values": {"refractive_index_at_long_wavelengths": 1.73, "electronic_permittivity": 2.99, "refractive_index_at_589_nm": 1.77, "abbe_number": 20, "onset_of_direct_absorption_at_1_per_μm_eV": 3.18, "onset_above_band_gap_eV": 0.04, "onset_of_direct_absorption_at_10_per_μm_eV": 3.31, "direct_absorption_at_589_nm_per_μm": 0, "efficiency_of_an_ideal_solar_cell_0.5_μm_thick_by_direct_absorption_percent": 2.8}, "ground_state": {"method": "r²SCAN+U", "program": "dft", "energy_above_hull_meV_per_atom": 0, "magnetic_order": "ferromagnetic", "kind_of_order_is_decided_in_this_method": false}, "notes_on_the_results": {"notes": ["Every transition is moved up by 0.65 eV, which makes the least direct gap 3.18 eV, as in HSE06. The band gap in HSE06 is 3.14 eV, and without phonons nothing is absorbed between the two.", "The transition across r²SCAN+U's least direct gap, at Γ, is weak: its Kane energy 2|p|²/m is 0.30 eV, as a mean over polarisations. Several states lie at each end, and the Kane energy is summed over those at one end. No transition at that point up to 3.0 eV higher has a mean Kane energy of 1 eV.", "Up to 10 eV, the mean ε₂, smoothed by 0.1 eV, has peaks of 1.1 at 3.5 eV, 3.8 at 7.6 eV and 4.0 at 9.2 eV.", "Sunlight (AM1.5G) offers 1.2 mA/cm² above the band gap of 3.14 eV, of which a film 500 nm thick on a mirror, with no reflection at its front, absorbs 1.1. With only the radiative loss of a perfect absorber with that gap, a film's efficiency would be 2.8%.", "The remaining notes are on the crystal's structure and ground state.", "The magnetic order is undecided, since the lowest states are too close to rank with confidence. The spins lie 7.6 Å or more apart and hardly couple, so they would be paramagnetic at all but the lowest temperatures.", "The gap depends on the order: in r²SCAN+U and on the same k-points, another state, with opposed spins and no net moment, has a gap that is 0.12 eV wider."]}, "run_times": {"this_property": ["HSE06 single point with band energies, 2 runs (10 atoms, 3×3×3 k-mesh, bands at 3 k-points, spin-polarised): 78 s to 1.9 min each on 16 vCPUs (Intel Xeon).", "PBEsol+U single point, 3 runs (10 atoms, 2×2×2 k-mesh, spin-polarised): 9 to 18 s each on 4 vCPUs (Intel Xeon), summing to 38 s.", "PBEsol+U search for the lowest filling of the orbitals (10 atoms, 2×2×2 k-mesh, spin-polarised, light settings): 83 s on 4 vCPUs (Intel Xeon).", "r²SCAN+U single point with independent-particle optics, 2 runs (10 atoms, 128 k-points, spin-polarised): 48 s (1 k-point for the optics, 35 empty bands) and 12 min (66 empty bands, k·p interpolation between the k-points) on 4 vCPUs (Intel Xeon).", "Together these used 1.9 vCPU-hours."]}}